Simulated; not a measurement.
{"formula": "C14H12InN5O8", "space_group": "Aea2", "property": "pair of antisites", "of": {"defect": "N and O on each other's sites", "charge": 0}, "method": {"name": "r²SCAN+rVV10 supercell, relaxed in a fixed cell", "program": "dft", "known_error": "It wasn't checked against measurement; in our tests larger cells changed it by up to 0.52 eV, and may change it by more where the two atoms aren't neighbours or leave their sites."}, "notes": ["Two nearby atoms of unlike elements, from among N and O, were exchanged in a supercell of 80 atoms that repeats every 8.8 Å, and all atoms were relaxed in the fixed cell.", "Only the neutral defect was calculated, though in a crystal with a gap a charged one may cost less.", "An element's sites are numbered in the order in which the structure lists them.", "The remaining notes are on the crystal's structure and ground state.", "The gap in r²SCAN+rVV10 is typically 20 to 30% too narrow, by our tests."], "caution": "The crystal's structure or ground state is in some doubt; see the notes after the results.", "values": {"energy_to_exchange_two_nearby_atoms_eV": 2.05}, "structure": {"cell": {"a": 10.732, "b": 12.05, "c": 12.915}, "sites": [["In", "4a", 0, 0, -0.0035], ["C", "8b", 0.0238, 0.1717, 0.1739], ["C", "8b", 0.0513, 0.2217, 0.2681], ["C", "8b", 0.0792, 0.2881, 0.603], ["C", "8b", 0.097, 0.4433, 0.0382], ["C", "8b", 0.15, 0.1788, 0.3237], ["C", "8b", 0.1781, 0.0352, 0.8361], ["C", "8b", 0.2121, 0.0873, 0.2821], ["O", "8b", 0.1057, 0.3489, 0.525], ["O", "8b", 0.1294, 0.1987, 0.6243], ["O", "8b", 0.1275, 0.4515, 0.3015], ["O", "8b", 0.145, 0.0864, 0.9191], ["N", "4a", 0, 0, 0.6007], ["N", "8b", 0.0875, 0.0837, 0.1406], ["N", "8b", 0.1795, 0.0395, 0.1931], ["H", "8b", -0.0019, 0.2918, 0.2956], ["H", "8b", 0.0432, 0.0579, 0.6466], ["H", "8b", 0.0516, 0.3871, 0.984], ["H", "8b", 0.1506, 0.0064, 0.4977], ["H", "8b", 0.1586, 0.3984, 0.0902], ["H", "8b", 0.1784, 0.2142, 0.3972]], "relaxed_in": "r²SCAN+rVV10", "starting_structure": "a measured one from the Crystallography Open Database"}, "ground_state": {"method": "r²SCAN+rVV10", "program": "dft", "energy_above_hull_meV_per_atom": 241, "magnetic_order": "none"}, "notes_on_the_results": {"notes": ["The cheapest pair is N1–O4 (4.52 Å), whose exchange takes 2.05 eV.", "The mean distance to the atoms that were nearest to each site goes from 1.03 to 3.33 Å with O on N1's site (2 H, which end at 1.28 to 5.38 Å) and from 1.29 to 1.33 Å with N on O4's site (1 C). Those atoms are each site's nearest before the swap, and needn't be so afterwards. The distances that shorten by 0.4 Å or more, to under 3.6 Å, are 1 H–N from 3.70 to 1.01 Å, 1 H–O from 1.95 to 1.13 Å, 1 H–In from 4.60 to 2.89 Å, 2 C–H from 2.86 to 2.07 Å, 1 C–H from 4.27 to 2.55 Å, 1 C–H from 3.17 to 2.60 Å and 27 more, which may include new bonds. In all, 4 H move by 0.7 to 4.4 Å.", "The crystal's gap in r²SCAN+rVV10 is 3.08 eV, and the swap leaves no level deep in it, and no free electrons or holes. Its empty levels lie down to about 0.2 eV under the conduction band.", "A learned potential (PET-OMat) finds the crystal itself ready to distort, which may be its own error, so DFT started from the undistorted crystal. Other minima weren't looked for, and one may be lower. Also relaxed: N1–O3 (2.99 Å), 0.01 eV higher; N1–O2 (2.79 Å), 0.26 eV higher; N3–O2 (2.95 Å), 0.77 eV higher; N1–O1 (4.46 Å), 0.89 eV higher; N2–O2 (3.34 Å), 1.18 eV higher; N3–O4 (3.52 Å), 1.78 eV higher; N1–O1 (4.71 Å), 2.03 eV higher; N1–O4 (4.59 Å), 2.03 eV higher; N3–O4 (3.60 Å), 2.06 eV higher; N3–O1 (3.26 Å), 2.09 eV higher; N2–O3 (4.03 Å), 2.13 eV higher; N3–O3 (2.72 Å), 2.13 eV higher; and 3 more. The relaxation kept any symmetry that the pair has, which may be all that stops its atoms from going back.", "The remaining notes are on the crystal's structure and ground state.", "The crystal's relaxation moved far from the starting structure.", "Its cell's a ends 17% shorter than in the measured structure from which it began. The calculation leaves out thermal and zero-point expansion."]}, "run_times": {"this_property": ["The learned potential PET-OMat, relaxations of a supercell with an antisite pair (80 atoms, 16 defect positions): 4.5 min on 16 vCPUs (AMD EPYC).", "r²SCAN+rVV10 relaxation in a fixed cell, 20 runs (80 atoms, 8 k-points): from 42 s (15 steps) to 2.1 min (spin-polarised, 26 steps) on 16 vCPUs, summing to 22 min.", "r²SCAN+rVV10 single point, 39 runs (80 atoms): from 15 s to 49 s (both of those: 8 k-points, spin-polarised) on 16 vCPUs, summing to 15 min.", "Together these used 11 vCPU-hours.", "Its runs, timed or not, include those on the perfect crystal."]}}